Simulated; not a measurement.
{"film": "Rh", "face": "Rh(111)", "precursor": "[RhCl(CO)2]2", "co_reactants": ["Si2H6"], "about": "A calculated cycle of thermal atomic layer deposition (ALD), in growth on one face of the film itself, so it says nothing of nucleation on another material. Its values are calculated, and use a measurement only where they say so. The precursor and the process may never have been tried, and volatility wasn't calculated. * marks an adsorbed species, (g) a gas and (s) a solid. Formulas show which atoms are joined, and no multiple bonds.", "caveat": "In rev-vdW-DF2's tests of this slab with Cl, CO and an adatom, a finer k-mesh than the energies' moved an energy of adsorption by up to 0.01 eV (0.6%), a wider cell (where the site was the same) by 0.04 eV (2.1%), and more held layers by 0.06 eV (3.0%), where the percentages are of those energies' mean size. The clean slab has no moment in rev-vdW-DF2, but r²SCAN+rVV10 has a magnetic state that is 3 meV an atom lower, which isn't used.", "series": ["Thermal ALD on Rh(111) with Si2H6, in which the metal's precursor changes", "Thermal ALD on Rh(111) from [RhCl(CO)2]2, in which the co-reactant changes", "Thermal ALD from [RhCl(CO)2]2 and Si2H6, in which the film or its face changes"], "conditions": "[RhCl(CO)2]2 at 10 Pa for 2 s, then Si2H6 at 100 Pa for 10 s, each followed by 5 s in vacuum. Single RhCl(CO)2 units are in equilibrium with larger molecules, which are taken to land as such units with no barrier.", "method": {"slab": "The slab was cut from the crystal at rev-vdW-DF2's lattice (a = 3.811 Å), and is 6.6 Å thick, with its lowest 50% of atoms held.", "dft": "Plane-wave PAW DFT in our DFT code. Each adsorbed fragment and each step was calculated alone on a slab about 11 to 14 Å wide. Learned potentials proposed poses and paths, and rev-vdW-DF2 gave the structures and the adsorbates' harmonic vibrations. r²SCAN+rVV10, optB88-vdW and RPBE are single points on those. optB88-vdW is close kin to rev-vdW-DF2, so their agreement shows little. RPBE has no dispersion, and can leave a molecule unbound on those structures, which acts as a false barrier to its landing, so its kinetics means little for bulky precursors.", "network": "The steps were listed by rule: the loss of each ligand, the scissions of small fragments, chosen transfers of H and of ligands, and the ways to volatile products. A step outside that list may be faster. A metal complex or silane that any of our cycles doses is taken only in the pose in which it lands, even where a step makes it on the face. Some have a form that is lower by 0.2 to about 2 eV, so such a step can be far too slow. No step here joins C* to C2*, which can matter. ", "rates": "Harmonic transition-state theory, on the adsorbates' own modes less a saddle's lowest, with those under 50 cm⁻¹ raised to that, and ideal gases with their full entropy. There's no tunnelling, and equivalent paths count once. Diffusion and a molecule's landing in its adsorbed state are assumed to have no barrier. An atom joins or leaves a solid, with no barrier, as a bare adatom. On a flat face a lone one usually lies well above the solid, so the last ligand may leave more easily at a real step or island. A metal atom can also do so with one of the face's O, as at a kink, and in a further run with one halogen. Either can give etching, which may or may not be real. Where DFT's layers of a compound film's own elements, or of Al or Zn, gather into islands, atoms also pass straight between those and the solids, which can speed etching as well as growth, though a step's values are a lone adatom's. Other atoms first have to leave theirs.", "simulation": "Our own mean-field rate equations, with 15 sites a nm² and nothing fitted to measurements, ran from the clean face for up to 100 cycles. Residues can go on building up for thousands, so even a growth that isn't marked as still changing may later fall, or stop. By-products never return, one with a metal, Si or B but no C or H leaves no faster than its vapour pressure in that functional allows (where it isn't also a reactant, and the calculated solids and 100 Pa of O2 can make it up; RPBE's is often many powers of ten above the others', and can give false etching), and the face keeps its structure. In a cycle, residues stay on top and block the face, and a solid that their chemical potentials favour is only noted. The precursor was also run by itself, on the steps that all its cycles on this face share, and once more with its metal's carbides, nitrides, oxides and phosphides free to grow and one atomic layer of the film within reach. Any carbon of its own can also become graphite, with no barrier, in a third such run, and in no other. In those three its own O, and its N except on a nitride, are crowded as its other fragments are. No other solid has a surface of its own, so the model can miss the growth of an oxide that ends a real window. The cycles ended sooner only where they repeated exactly, or were very slow to integrate. Any others are marked as still changing if their deposit varied by over 5% plus 0.005 atoms a nm² in the last 30, unless they swing. A swing's mean can depend on the time steps. Si or B that nothing takes up stays adsorbed, so its dose limits itself by assumption. Bare foreign adatoms that are under 1e-20 a site name no solid, unless the face also holds islands of them, or bare carbon chains. A gas whose solids weren't calculated is assumed to have another halide's vapour pressure: RhCl3 takes RhI3's. In rev-vdW-DF2 at 300 °C, 37 pairs of one metal's like chlorides, bromides and iodides, of which at least one was under 100 Pa, differed by a mean 0.8 powers of ten (6% of the free energy of vaporisation), and Mo's and Rh's fluorides by up to 4.", "crowding": "A fragment's binding weakens as in DFT's layers of it, or of one with the same two or more atoms other than H, and steeply beyond the densest, which a small cell can make too sharp for a large ligand. Any other, and NH3, is raised by the layer's spreading pressure times its van der Waals footprint, and if it's volatile by at most its binding. Any attraction in DFT's layers is left out, unless single atoms gather into islands. A gas with a calculated vapour pressure counts as volatile above 1e-4 Pa, a sharp switch that can itself start or stop the growth. Only this cycle's own layers lend their curves, so another cycle on this face may crowd the same fragment differently. A molecule that may lie on top of the layer takes almost no room, so one that evaporates slowly can pile up past a layer. A metal complex's saddle is raised as its reactants are, and any other by the mean of its two sides. There are no hydrogen bonds between unlike species, so NH3 and H2O are hindered too much. In 5678 of our rev-vdW-DF2 calculations of a fragment or a saddle in a layer of another, made after this rule was chosen, the mean rise was 0.52 eV, and 0.80 eV by this rule, whose mean error was 0.50 eV (77% of the rises' mean size). 40% of those layers were of O, CO, Cl or F, and 75% on pure metals. A full layer can jam, since a step's products need their whole size in it, which can give a false lack of growth. Growth can be very sensitive to those sizes: making one residue 7% smaller cut one cycle's a hundredfold, and giving fragments that differ only in H their own sizes, in place of one, moved some onsets by over 200 K, in several functionals alike. The model also assumes that H crowds only H, that bare metal atoms crowd only each other, that a co-reactant's own O, N, halogen, Si, B, Al or Zn species crowd only each other (but for O beside a halide or oxide precursor), and that all the rest crowd each other. In DFT's layers those groups do crowd each other. The assumption stands in for a real layer's defects and for reactions on top of it, so the groups' amounts can add up to more than a real face holds. One further run has a single group."}, "checks_against_measurements": ["This model missed our pass mark against published processes (70% of each outcome right, and temperatures within 50 K, better than guessing their median and 75% in order). So did an earlier version, whose cases guided its changes. It ran at its own doses, on flat faces, and is fitted to no case, but wasn't built blind to any. Growth counted, self-limited or not, at any temperature that the paper tried, unless one foreign solid stayed favoured. The figures are rev-vdW-DF2's. Its new cases are too few for a pass. Of 6 processes that grew the metal, it grew it in 3, but all of those are just old cases with one more dose. In 6 that grew an oxide or a nitride, it grew no metal, but nothing else either. For 7 precursors, its temperatures of decomposition were a mean 219 K from the published ones (42% of the absolute temperature; +162 K with its sign), or 120 K (23%; +40 K) if their carbon can become graphite, against 85 K for guessing their median. Many of the published ones are only upper bounds, and one is disputed. On the old cases, which are no test of the changes, it grew the metal in 19 of the 24 that did (RPBE in 4, and rev-vdW-DF2 in 2 if every adsorbate crowds every other), and wrongly in 3 of the 11 that didn't. It was off by 78 K (16%; +58 K) in 18 lowest reported temperatures of growth, against 47 K for guessing, and by 267 K (50%; +255 K) in 8 of decomposition, or 126 K (24%; +37 K) with graphite, against 86 K. Temperatures outside 50 to 650 °C count as those ends, and without graphite 9 of the 15 precursors didn't decompose below 650 °C. Most of the processes that grew the metal burn the ligands of Ru, Rh or Ir, and none confirms the model's growth from a chloride, or of a silicide or an aluminide.", "Against the tabulated enthalpies of 26 whole reactions of 12 precursors (halides, carbonyls and RuO₄), for each molecule of precursor, the mean absolute error was 1.57 eV (47% of the mean size) in rev-vdW-DF2, 1.59 (47%) in r²SCAN+rVV10, 1.94 (57%) in optB88-vdW and 1.76 (52%) in RPBE. Every one was too far uphill in every method, so the methods' spread doesn't show this error. VASP repeated three of them in all but RPBE, and was a further 0.05 to 0.36 eV uphill (2% to 13% of the error). In rev-vdW-DF2, 93 differences between them of over 0.3 eV (5.1 on average) were 15% off, and 95% had the right sign. So rev-vdW-DF2 missed our pass mark (0.5 eV and 15%). For 3 that burn two precursors' ligands, the mean absolute error was 5.53 eV (8.9% of the mean size) in rev-vdW-DF2, 4.46 (7.1%) in r²SCAN+rVV10, 5.67 (9.1%) in optB88-vdW and 4.88 (7.8%) in RPBE. So rev-vdW-DF2 missed our pass mark (the same).", "Against 15 barriers of small molecules on Ru, Rh, Ir and NiAl, derived from measurements (three are those of functionals that match molecular beams, one of them RPBE), the mean absolute error was 0.41 eV (46% of the mean size) in rev-vdW-DF2, 0.50 (55%) in r²SCAN+rVV10, 0.35 (39%) in optB88-vdW and 0.16 (18%) in RPBE. On average rev-vdW-DF2 put the 7 from the gas 0.56 eV (77%) too low, the 5 splittings on the surface 0.29 eV (31%) too low and the 3 recombinations 0.28 eV (22%) too high. In rev-vdW-DF2, 29 differences between them of over 0.2 eV (0.87 on average) were 58% off, and 86% had the right sign. So rev-vdW-DF2 missed our pass mark (0.2 eV and 25%, with differences under 50% off and 85% right in sign). RPBE met it. Trends between faces are barely tested. No measured case had a halogen, a precursor or a large ligand, or was on Mo or a silicide.", "Against 9 binding energies of H, O and small molecules on Ru, Rh and Ir, derived from measurements, the mean absolute error was 0.33 eV (29% of the mean size) in rev-vdW-DF2, 0.49 (43%) in r²SCAN+rVV10, 0.33 (29%) in optB88-vdW and 0.29 (25%) in RPBE. In rev-vdW-DF2, all of them were too strong. RPBE's error is mostly that of NH₃ and two alkanes, which it binds too weakly or not at all. In rev-vdW-DF2, 7 differences between them of over 0.2 eV (0.61 on average) were 25% off, and 100% had the right sign. So rev-vdW-DF2 missed our pass mark (0.2 eV and 25%, with differences under 50% off and 85% right in sign). Trends between faces are barely tested. No measured case had a halogen, a precursor or a large ligand, or was on Mo or a compound."], "this_network": {"fragments": 62, "steps": {"with a saddle": 77, "with no saddle on their lowest proposed path": 6, "with an estimated top": 4, "dropped, since a fragment of theirs falls apart by itself": 11}, "layers": 14}, "how_steps_are_given": "Each functional's list is the reaction energy and the barrier (electronic, in eV), and log10 of the rate constant per second at 200, 300 and 400 °C. All are for the bare face, and count from reactants that lie apart, so crowding changes them. A rate is the constant times each reactant's coverage, and a landing's is for one site at its dose's pressure. The bonds and the prefactor are rev-vdW-DF2's, and the prefactor goes with the electronic barrier at 300 °C. The lists of fastest steps rank only scissions, chosen transfers and desorption, and not additions or most other reverse steps, which may be faster.", "cycle": {"simulation": "rev-vdW-DF2's at 150 °C", "outcome": "self-limited growth, with solid RhSi favoured", "its last cycle's balance for each Rh atom, to two figures, without traces but with side reactions, which an endless supply of gas can make huge": "0.5 [RhCl(CO)2]2(g) + 0.39 Si2H6(g) → Rh(s) + 0.32 SiCl2(g) + 0.36 SiH3Cl(g) + 2 CO(g) + 0.43 H2(g) + 0.1 SiH4(g)", "doubt": "For its gases to leave at 150 °C, the model's crowding has to weaken their binding: SiH3Cl's by at least 2.3 eV and SiCl2's by at least 1.8 eV. On a real face they may stay, or react in another way.", "route": "One closed route along that cycle's net flows, for one unit of Rh. Others run beside it, so its net reaction needn't be the balance.", "net": {"reaction": "1/2 [RhCl(CO)2]2(g) + 1/4 Si2H6(g) → Rh(s) + 1/2 SiCl2(g) + 2 CO(g) + 3/4 H2(g)", "electronic energy, and free energy at 200, 300 and 400 °C with each gas at 1 bar, in eV": {"rev-vdW-DF2": [1.53, -0.26, -0.6, -0.93], "r²SCAN+rVV10": [1.82, 0.03, -0.31, -0.64], "optB88-vdW": [1.53, -0.26, -0.6, -0.93], "RPBE": [1.63, -0.16, -0.5, -0.83]}, "agreement": "The functionals agree on the sign at 300 °C, where they differ by up to 0.29 eV, or 58% of its mean size.", "by_other_methods": {"about": "Enthalpy at 298 K, partly from measurement. The gases and the solid's free atoms are in each method, in Gaussians, with rev-vdW-DF2's vibrations. The atoms condense by their elements' measured enthalpies of sublimation (CRC Handbook, 2000), and a compound forms from its elements in rev-vdW-DF2. It has no spin–orbit coupling, whose lowering of a heavy atom would put deposition further downhill. No rate or simulation uses it. Against the tabulated enthalpies of 12 reductions of gaseous halides and oxides by H₂, the mean absolute error was 0.46 eV (20% of the mean size) in ωB97M-V, 0.55 (23%) in ωB97M(2) and 0.35 (15%) in CCSD(T). So ωB97M-V missed our pass mark (0.5 eV and 15%). On the 26 reactions by which the slabs' methods were checked, the mean absolute error was 0.72 eV (21% of the mean size) in ωB97M-V, 0.85 (25%) in ωB97M(2) and 0.32 (9.4%) in CCSD(T). On the 3 that burn ligands, the mean absolute error was 1.68 eV (2.7% of the mean size) in ωB97M-V, 1.68 (2.7%) in ωB97M(2) and 0.32 (2.1%) in CCSD(T) (on the 1 that gave a value). No scored case had Rh or Ir.", "enthalpy_at_25_°C_eV": {"ωB97M-V": 0.44, "ωB97M(2)": 1.09}}}, "doses": [{"dose": "[RhCl(CO)2]2", "sum": "1/2 [RhCl(CO)2]2(g) + 1/2 Si* → Rh(s) + 1/2 SiCl2(g) + 2 CO(g)", "steps": [{"step": "[RhCl(CO)2]2(g) → 2 RhCl(CO)2*", "times": "1/2", "rev-vdW-DF2": [-4.76, 0.0, 3.6, 3.6, 3.5], "r²SCAN+rVV10": [-5.65, 0.0, 3.6, 3.6, 3.5], "optB88-vdW": [-4.65, 0.0, 3.6, 3.6, 3.5], "RPBE": [-2.03, 0.0, 3.6, 3.5, 2.6]}, {"step": "RhCl(CO)2* → Rh(CO)2* + Cl*", "times": "1/2", "rev-vdW-DF2": [-0.25, 0.23, 10.1, 10.5, 10.8], "r²SCAN+rVV10": [-0.31, 0.25, 9.9, 10.3, 10.7], "optB88-vdW": [-0.15, 0.24, 10.1, 10.5, 10.8], "RPBE": [-0.09, 0.19, 10.5, 10.9, 11.1], "bonds_at_the_saddle": "Rh–Cl 3.29 Å", "log10_prefactor": 12.6}, {"step": "RhCl(CO)2* + Si* → Rh(CO)2* + SiCl*", "times": "1/2", "rev-vdW-DF2": [-0.3, 0.42, 8.2, 9.0, 9.5], "r²SCAN+rVV10": [-0.3, 0.57, 6.6, 7.6, 8.3], "optB88-vdW": [-0.26, 0.39, 8.4, 9.1, 9.7], "RPBE": [-0.58, 0.31, 9.3, 9.9, 10.3], "bonds_at_the_saddle": "Rh–Cl 2.34 Å, Cl–Si 2.83 Å", "log10_prefactor": 12.6}, {"step": "Rh(CO)2* → Rh(CO)* + CO*", "rev-vdW-DF2": [0.16, 0.29, 10.0, 10.6, 11.0], "r²SCAN+rVV10": [0.25, 0.35, 9.4, 10.1, 10.5], "optB88-vdW": [0.13, 0.24, 10.6, 11.0, 11.4], "RPBE": [0.0, 0.12, 11.8, 12.0, 12.2], "bonds_at_the_saddle": "Rh–O 3.14 Å", "log10_prefactor": 13.1}, {"step": "Rh(CO)* → Rh* + CO*", "rev-vdW-DF2": [0.14, 0.35, 9.2, 9.9, 10.3], "r²SCAN+rVV10": [0.17, 0.31, 9.6, 10.2, 10.6], "optB88-vdW": [0.18, 0.34, 9.3, 9.9, 10.4], "RPBE": [0.25, 0.42, 8.5, 9.3, 9.8], "bonds_at_the_saddle": "Rh–C 2.54 Å", "log10_prefactor": 12.9}, {"step": "SiCl* + Cl* → SiCl2*", "times": "1/2", "rev-vdW-DF2": [0.59, 0.7, 5.8, 7.0, 8.0], "r²SCAN+rVV10": [0.7, 0.83, 4.3, 5.8, 6.9], "optB88-vdW": [0.52, 0.63, 6.4, 7.6, 8.4], "RPBE": [0.44, 0.59, 6.9, 8.0, 8.8], "bonds_at_the_saddle": "Si–Cl 2.60 Å", "log10_prefactor": 13.2}, {"step": "SiCl2* → SiCl2(g)", "times": "1/2", "rev-vdW-DF2": [3.41, 3.41, -18.5, -12.4, -8.1], "r²SCAN+rVV10": [4.01, 4.01, -24.8, -17.6, -12.5], "optB88-vdW": [3.34, 3.34, -17.8, -11.8, -7.6], "RPBE": [2.53, 2.53, -9.1, -4.6, -1.5], "log10_prefactor": 17.6}, {"step": "CO* → CO(g)", "times": "2", "rev-vdW-DF2": [2.1, 2.1, -5.7, -1.9, 0.7], "r²SCAN+rVV10": [2.3, 2.3, -7.8, -3.7, -0.8], "optB88-vdW": [2.0, 2.0, -4.6, -1.0, 1.5], "RPBE": [1.58, 1.58, -0.2, 2.7, 4.6], "log10_prefactor": 16.6}, {"step": "Rh* → Rh(s)", "reaction_energy_eV": {"rev-vdW-DF2": -1.55, "r²SCAN+rVV10": -1.62, "optB88-vdW": -1.47, "RPBE": -1.36}}]}, {"dose": "Si2H6", "sum": "1/4 Si2H6(g) → 3/4 H2(g) + 1/2 Si*", "steps": [{"step": "Si2H6(g) → 2 SiH* + 4 H*", "times": "1/4", "note": "No minimum was found for Si2H6*, whose pieces stand for it.", "rev-vdW-DF2": [-5.88, 0.0, 5.0, 5.0, 4.9], "r²SCAN+rVV10": [-6.68, 0.0, 5.0, 5.0, 4.9], "optB88-vdW": [-5.43, 0.0, 5.0, 5.0, 4.9], "RPBE": [-4.41, 0.0, 5.0, 5.0, 4.9]}, {"step": "SiH* → Si* + H*", "times": "1/2", "rev-vdW-DF2": [-0.16, 0.56, 7.4, 8.4, 9.1], "r²SCAN+rVV10": [-0.17, 0.59, 7.1, 8.2, 8.9], "optB88-vdW": [-0.1, 0.58, 7.2, 8.2, 9.0], "RPBE": [-0.03, 0.62, 6.8, 7.9, 8.7], "bonds_at_the_saddle": "Si–H 1.55 Å", "log10_prefactor": 13.3}, {"step": "2 H* → H2*, with no saddle by assumption", "times": "3/4", "note": "Many starts of H2* fell apart as they relaxed on the learned potential PET-MAD, so the simulation lets it split and rejoin with no saddle, beside any path that has one. DFT didn't test that.", "reaction_energy_eV": {"rev-vdW-DF2": 0.57, "r²SCAN+rVV10": 0.62, "optB88-vdW": 0.53, "RPBE": 0.53}}, {"step": "H2* → H2(g)", "times": "3/4", "rev-vdW-DF2": [0.47, 0.47, 9.4, 10.2, 10.7], "r²SCAN+rVV10": [0.65, 0.65, 7.4, 8.6, 9.3], "optB88-vdW": [0.39, 0.39, 10.3, 10.9, 11.3], "RPBE": [0.22, 0.22, 12.0, 12.3, 12.6], "log10_prefactor": 14.3}]}]}, "competing_reactions": {"fastest_steps_of_each_reactant_and_ligand": {"RhCl(CO)2*": [{"step": "RhCl(CO)2* → RhCl(CO)* + CO*", "rev-vdW-DF2": [-0.39, 0.29, 10.1, 10.6, 11.0], "r²SCAN+rVV10": [-0.37, 0.31, 9.8, 10.4, 10.8], "optB88-vdW": [-0.37, 0.27, 10.2, 10.7, 11.1], "RPBE": [-0.46, 0.26, 10.4, 10.9, 11.2], "bonds_at_the_saddle": "Rh–C 2.51 Å", "log10_prefactor": 13.1}, {"step": "RhCl(CO)2* → Rh(CO)2* + Cl*", "values": "as above"}, {"step": "RhCl(CO)2* + Si* → Rh(CO)2* + SiCl*", "values": "as above"}, {"step": "RhCl(CO)2* → RhCl(CO)2(g)", "rev-vdW-DF2": [3.58, 3.58, -19.3, -12.8, -8.3], "r²SCAN+rVV10": [4.14, 4.14, -25.3, -17.7, -12.5], "optB88-vdW": [3.53, 3.53, -18.9, -12.4, -8.0], "RPBE": [1.92, 1.92, -1.7, 1.7, 4.1], "log10_prefactor": 18.6}], "CO*": [{"step": "CO* → CO(g)", "values": "as above"}, {"step": "CO* → C* + O*", "rev-vdW-DF2": [0.96, 2.8, -16.9, -11.8, -8.2], "r²SCAN+rVV10": [0.79, 2.83, -17.2, -12.1, -8.4], "optB88-vdW": [1.0, 2.84, -17.4, -12.2, -8.5], "RPBE": [1.24, 3.04, -19.5, -13.9, -10.0], "bonds_at_the_saddle": "C–O 1.86 Å", "log10_prefactor": 12.8}]}, "the_precursor_alone": {"about": "One dose and purge of the precursor on the clean face at 400 °C, in rev-vdW-DF2's simulation.", "gases_given_off_less_taken_up_per_nm2": {"CO(g)": 460, "RhCl(CO)2(g)": -220, "Cl2(g)": 110, "[RhCl(CO)2]2(g)": -4.0, "Cl(g)": 0.0063}, "left_on_each_nm2": {"Cl*": 7.1}, "doubt": "For its gases to leave at 400 °C, the model's crowding has to weaken their binding: Cl2's by at least 2.1 eV. On a real face they may stay, or react in another way.", "one_of_its_routes": "RhCl(CO)2(g) → Rh(s) + 1/2 Cl2(g) + 2 CO(g)", "steps": [{"step": "RhCl(CO)2(g) → RhCl(CO)2*", "rev-vdW-DF2": [-3.58, 0.0, -1.6, 0.5, 2.0], "r²SCAN+rVV10": [-4.14, 0.0, -2.8, -0.5, 1.1], "optB88-vdW": [-3.53, 0.0, -1.8, 0.4, 1.8], "RPBE": [-1.92, 0.0, 1.5, 3.0, 3.6]}, {"step": "RhCl(CO)2* → RhCl(CO)* + CO*", "values": "as above"}, {"step": "RhCl(CO)* → RhCl* + CO*", "rev-vdW-DF2": [0.47, 0.49, 7.5, 8.4, 9.0], "r²SCAN+rVV10": [0.51, 0.51, 7.3, 8.2, 8.9], "optB88-vdW": [0.5, 0.53, 7.1, 8.1, 8.7], "RPBE": [0.54, 0.63, 6.1, 7.2, 8.0], "bonds_at_the_saddle": "Rh–O 2.75 Å", "log10_prefactor": 12.7}, {"step": "RhCl* → Rh* + Cl*", "rev-vdW-DF2": [-0.02, 0.23, 10.1, 10.5, 10.8], "r²SCAN+rVV10": [-0.03, 0.24, 10.0, 10.4, 10.8], "optB88-vdW": [0.03, 0.26, 9.7, 10.2, 10.6], "RPBE": [0.07, 0.32, 9.2, 9.7, 10.2], "bonds_at_the_saddle": "Rh–Cl 2.86 Å", "log10_prefactor": 12.5}, {"step": "CO* → CO(g)", "times": "2", "values": "as above"}, {"step": "2 Cl* → Cl2(g)", "times": "1/2", "note": "No minimum was found for Cl2*, whose pieces stand for it.", "rev-vdW-DF2": [4.38, 4.38, -30.0, -22.0, -16.4], "r²SCAN+rVV10": [5.01, 5.01, -36.7, -27.6, -21.2], "optB88-vdW": [4.31, 4.31, -29.2, -21.4, -15.9], "RPBE": [3.31, 3.31, -18.7, -12.7, -8.5], "log10_prefactor": 16.4}, {"step": "Rh* → Rh(s)", "values": "as above"}]}, "by_thermodynamics": {"about": "Each reactant's most favourable overall reaction by itself or with the film, whatever its rate, among the calculated solids and this network's gases, by rev-vdW-DF2's free energy at 300 °C.", "[RhCl(CO)2]2": {"reaction": "[RhCl(CO)2]2(g) → 2 Rh(s) + 2 C(s) + 2 CO2(g) + Cl2(g)", "electronic energy, and free energy at 200, 300 and 400 °C with each gas at 1 bar, in eV": {"rev-vdW-DF2": [-0.03, -0.9, -1.07, -1.24], "r²SCAN+rVV10": [0.23, -0.64, -0.81, -0.98], "optB88-vdW": [0.19, -0.68, -0.85, -1.02], "RPBE": [0.94, 0.07, -0.1, -0.27]}, "agreement": "The functionals agree on the sign at 300 °C, where they differ by up to 0.97 eV, or 137% of its mean size."}, "Si2H6": {"reaction": "4 Rh(s) + Si2H6(g) → 2 Rh2Si(s) + 3 H2(g)", "electronic energy, and free energy at 200, 300 and 400 °C with each gas at 1 bar, in eV": {"rev-vdW-DF2": [-4.72, -5.75, -5.93, -6.13], "r²SCAN+rVV10": [-5.0, -6.02, -6.21, -6.4], "optB88-vdW": [-4.33, -5.35, -5.54, -5.74], "RPBE": [-4.35, -5.38, -5.56, -5.76]}, "agreement": "The functionals agree on the sign at 300 °C, where they differ by up to 0.67 eV, or 12% of its mean size."}}, "decomposition_in_the_gas": {"method": "Single points in Gaussian bases in our DFT code, on PBE0-D3(BJ) structures, for the single steps that a search with the learned potential OrbMol-v2 found likeliest. Saddles have transition-state theory's rates, and bonds that break without one a ceiling, from rejoining at every collision. The rates are for 10 Pa of the vapour in 100 Pa of N2, and are forward ones alone, so less is lost where the products rejoin. Surfaces, chains and routes of several steps aren't counted, and can be far faster. Against 5 measured rates of silanes' and aluminium alkyls' eliminations at high pressure, the rates were off by a mean factor of 18.1 in ωB97M-V, 19.8 in PBE0-D3(BJ) and 86.0 in r²SCAN-D4. As free-energy barriers, in ωB97M-V, 8 differences between them of over 0.2 eV (0.68 on average) were 29% off, and 100% had the right sign. So ωB97M-V missed our pass mark (tenfold, with differences under 50% off and 85% right in sign). No transition metal's rate was checked, nor the slowing at low pressure. These rates aren't in the simulation.", "[RhCl(CO)2]2": {"fastest_at_400_°C": "Rh2Cl2(CO)4 → Rh2Cl2(CO)3 + CO", "log10 of a ceiling on the calculated channels' forward rate per second at 200, 300 and 400 °C": {"ωB97M-V": [-3.2, 0.6, 3.3], "PBE0-D3(BJ)": [-6.4, -2.0, 1.1], "r²SCAN-D4": [-8.6, -3.8, -0.5], "ωB97M(2)": [-6.1, -1.8, 1.2]}, "notes_on_the_results": {"doubts": ["The splitting of Rh2Cl2(CO)4 isn't counted as decomposition. In ωB97M-V, under 0.1% of the formula units in 10 Pa are single RhCl(CO)2 at 100 °C, and 0.156% at 400 °C. The total lacks their reactions with each other, and the oligomers' own channels, but for a neutral ligand's loss."]}}, "Si2H6": {"fastest_at_400_°C": "Si2H6 → SiH4 + SiH2", "doubts": ["Some of these results are doubtful; see the notes after them."], "log10 of the calculated channels' forward rate per second at 200, 300 and 400 °C": {"ωB97M-V": [-7.6, -3.8, -1.2], "PBE0-D3(BJ)": [-9.8, -5.4, -2.5], "r²SCAN-D4": [-9.9, -5.5, -2.6], "ωB97M(2)": [-8.0, -4.1, -1.5], "CCSD(T)": [-8.0, -4.1, -1.5]}, "notes_on_the_results": {"doubts": ["This molecule is one of the check's. At 327 °C and high pressure, ωB97M-V's rate for single molecules is 25 times too fast."]}}}}, "simulated_growth": {"about": "Simulated every 25 °C. Growth is the metal's atoms a nm² in the last cycle, and counts from 0.15. It's unlimited, as in chemical vapour deposition, if it's over 30 or if a dose of the precursor by itself still deposits over a quarter as much after 200 to 1,900 s of it, on the shared steps, which lack any traps or routes that this cycle's add. That deposit may then still be changing, by tenfold or more. What one reactant deposits otherwise is named at about that share, and etching is a net loss of the metal. Such rates assume an endless supply of gas. Self-limited growth needn't be saturated, since the cycle may clear the residues that stop a reactant by itself. A window is where growth is self-limited, the metal's share of the deposit is within 9 at.% of the film's, the precursor doesn't go on depositing with its residues, and no foreign solid is named. One is named only if it's favoured at the end of every dose (in unlimited growth, of the precursor's), among the elements and the incomplete set of compounds, nearly all binary, that were calculated. The face also has to hold over one atom a nm² of each of its foreign elements, even if only in whole ligands, so a solid may be favoured within a window too. Of several, the one that gains most for each of its atoms is named, though another may be more stable. All four functionals put every checked deposition from a halide, a carbonyl or RuO4 too far uphill, by about half of its enthalpy's mean size, so a lack of growth, or etching, may be false even where they agree.", "doubt": "The precursor's carbon has no sink in the model's main runs, so any that stays shuts the face, and limits the growth by assumption. A lack of deposition by the precursor alone, or a window's upper end, is therefore no sign that it's stable. In the other limit, if its carbon can also become graphite with no barrier, which may be too easy, the precursor alone first goes on depositing at 250 °C in rev-vdW-DF2. Only bare C atoms and chains become graphite, so any other fragments can jam the face, and delay that by over 100 K. RhCl3 (which is assumed to be as volatile as RhI3) leaves as fast as its vapour pressure in the model allows at 475 to 650 °C in rev-vdW-DF2; 550 to 650 °C in r²SCAN+rVV10; 525 to 650 °C in optB88-vdW. That rate is an upper bound, and the pressure can be several powers of ten off, so any etching, onset or end of growth there is unsure. At 225 to 250 °C in rev-vdW-DF2; 275 to 325 °C in r²SCAN+rVV10; 200 to 275 °C in optB88-vdW; 125 to 150 °C in RPBE growth counts as unlimited only because it's over 30 atoms a nm². It may be saturated, since one layer of Si or B can reduce about 70.", "rev-vdW-DF2": {"outcomes": {"50 °C": "no growth of Rh, with solid Rh3Si4 favoured", "75 °C": "no growth of Rh, with solid RhSi favoured", "100 to 150 °C": "self-limited growth, with solid RhSi favoured", "175 to 200 °C": "self-limited growth, with solid Rh2Si favoured", "275 to 650 °C": "unlimited growth"}, "°C": [100, 150, 200, 250, 300, 350, 400], "Rh in a cycle": [0.3, 21, 29, 40, 54, 80, 270], "Rh from the precursor alone, with no sink for its carbon": [0.021, 0, 0.0092, 0.24, 3.5, 29, 220], "Rh from the precursor alone, if its residues can form solids, and its carbon graphite, with no barrier": [0.021, 0, 0.0092, 0.24, 3.5, 29, 220], "C left in broken ligands by its first dose": [0, 0, 0, 0, 0, 0, 0], "at_75_°C_where_the_cycles_give_no_growth": {"left_on_each_nm2": {"Si*": 16, "CO*": 12, "H*": 0.08}, "most_limiting_step": "CO* → CO(g), in the dose and purge of [RhCl(CO)2]2. Its barrier on the bare face is 2.10 eV. Made ten times faster both ways, it raises the growth a few cycles later from 0.026 to 0.14, the most of 8 tried that pile up no residue. Over the last 20 of 200 more cycles the mean growth is 0.14 with that haste, and 0.026 without."}}, "r²SCAN+rVV10": {"outcomes": {"50 to 75 °C": "no growth of Rh, with solid Si favoured", "100 °C": "no growth of Rh, with solid Rh3Si4 favoured", "125 to 175 °C": "self-limited growth, with solid RhSi favoured", "200 °C": "self-limited growth, with solid Rh5Si3 favoured", "225 to 250 °C": "self-limited growth, with solid Rh2Si favoured", "275 to 300 °C": "unlimited growth, with solid Rh2Si favoured", "325 to 650 °C": "unlimited growth"}, "°C": [100, 150, 200, 250, 300, 350, 400], "Rh in a cycle": [0.022, 1.2, 26, 29, 41, 52, 65], "Rh from the precursor alone, with no sink for its carbon": [0.019, 0, 0, 0.009, 0.17, 2.2, 15], "Rh from the precursor alone, if its residues can form solids, and its carbon graphite, with no barrier": [0.019, 0, 0, 0.009, 0.17, 2.2, 15], "C left in broken ligands by its first dose": [0, 0, 0, 0, 0, 0, 0], "at_100_°C_where_the_cycles_give_no_growth": {"left_on_each_nm2": {"Si*": 16, "CO*": 12, "H*": 0.16}, "most_limiting_step": "CO* → CO(g), in the dose and purge of [RhCl(CO)2]2. Its barrier on the bare face is 2.30 eV. Made ten times faster both ways, it raises the growth a few cycles later from 0.022 to 0.14, the most of 5 tried that pile up no residue. Over the last 20 of 200 more cycles the mean growth is 0.16 with that haste, and 0.021 without."}}, "optB88-vdW": {"outcomes": {"50 to 75 °C": "no growth of Rh, with solid RhSi favoured", "100 to 125 °C": "self-limited growth, with solid RhSi favoured", "150 to 175 °C": "self-limited growth, with solid Rh2Si favoured", "200 to 250 °C": "unlimited growth, with solid Rh2Si favoured", "275 to 650 °C": "unlimited growth"}, "°C": [100, 150, 200, 250, 300, 350, 400], "Rh in a cycle": [1.6, 28, 31, 41, 54, 72, 210], "Rh from the precursor alone, with no sink for its carbon": [0, 0, 0.006, 0.18, 2.6, 22, 160], "Rh from the precursor alone, if its residues can form solids, and its carbon graphite, with no barrier": [0, 0, 0.006, 0.18, 2.6, 22, 160], "C left in broken ligands by its first dose": [0, 0, 0, 0, 0, 0, 0], "at_75_°C_where_the_cycles_give_no_growth": {"left_on_each_nm2": {"Si*": 16, "CO*": 12}, "most_limiting_step": "CO* → CO(g), in the dose and purge of [RhCl(CO)2]2. Its barrier on the bare face is 2.00 eV. Made ten times faster both ways, it raises the growth a few cycles later from 0.14 to 0.75, the most of 8 tried that pile up no residue. Over the last 20 of 200 more cycles the mean growth is 0.75 with that haste, and 0.14 without."}}, "RPBE": {"outcomes": {"50 to 75 °C": "self-limited growth, with solid RhSi favoured", "100 °C": "self-limited growth, with solid Rh2Si favoured", "125 to 225 °C": "unlimited growth, with solid Rh2Si favoured", "250 to 650 °C": "unlimited growth"}, "°C": [100, 150, 200, 250, 300, 350, 400], "Rh in a cycle": [26, 34, 45, 130, 580, 1700, 2600], "Rh from the precursor alone, with no sink for its carbon": [0.0086, 0.23, 6.5, 89, 540, 1700, 2500], "Rh from the precursor alone, if its residues can form solids, and its carbon graphite, with no barrier": [0.0086, 0.23, 6.5, 89, 540, 1700, 2500], "C left in broken ligands by its first dose": [0, 0, 0, 0, 0, 0, 0]}, "rev-vdW-DF2, if every adsorbate crowds every other": {"50 to 650 °C": "no growth of Rh, with solid RhSi favoured"}, "rev-vdW-DF2, if a metal atom can join or leave the film with one halogen, as at a kink": {"50 °C": "no growth of Rh, with solid Rh3Si4 favoured", "75 °C": "no growth of Rh, with solid RhSi favoured", "100 to 150 °C": "self-limited growth, with solid RhSi favoured", "175 to 200 °C": "unlimited growth, with solid Rh2Si favoured", "225 to 650 °C": "unlimited growth"}}, "one_simulated_cycle": {"about": "Cycle 5 of rev-vdW-DF2's simulation at 150 °C, on each nm². Only the largest amounts are given.", "doses": [{"dose": "[RhCl(CO)2]2", "gases_given_off_less_taken_up": {"CO(g)": 40, "[RhCl(CO)2]2(g)": -10, "SiCl2(g)": 6.5}, "left_after_its_purge": {"CO*": 11, "SiCl*": 7.6, "Si*": 2.1}}, {"dose": "Si2H6", "gases_given_off_less_taken_up": {"H2(g)": 8.9, "Si2H6(g)": -8.1, "SiH3Cl(g)": 7.3, "SiH4(g)": 2.1, "CO(g)": 1.5, "SiCl2(g)": 0.086, "SiH2Cl2(g)": 0.021}, "left_after_its_purge": {"Si*": 16, "CO*": 9.3}}]}, "simulated_window_up_to_400_°C": {"rev-vdW-DF2": "none", "r²SCAN+rVV10": "none", "optB88-vdW": "none", "RPBE": "none", "agreement": "No functional has one.", "rev-vdW-DF2, if every adsorbate crowds every other": "none", "rev-vdW-DF2, if a metal atom can join or leave the film with one halogen, as at a kink": "none", "self-limited growth, without the window's other conditions": {"rev-vdW-DF2": "100 to 200 °C", "r²SCAN+rVV10": "125 to 250 °C", "optB88-vdW": "100 to 175 °C", "RPBE": "50 to 100 °C"}}}